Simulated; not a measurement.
{"formula": "Mg2PtGaO6", "space_group": "R3", "property": "relaxed structure and formation energy", "method": {"name": "r²SCAN", "program": "our DFT code", "known_error": "On oxides and halides in our tests, it missed measured formation enthalpies by 0.07 eV per atom and volumes by 1% on average. Its competing phases and elements may have used any of our builds. Put on one zero, their energies agreed within 0.13 meV per atom in nine of ten, but about one magnetic run in fifty ended in another state."}, "notes": ["A learned potential took the relaxation's first steps, and DFT finished it. No distortion of lower symmetry was looked for, except any that an order of spins or orbitals brings, so the crystal may be unstable against one.", "The values with spin–orbit coupling rest on a further run, with no atom moved and the spins started along c. All the others leave it out. In our tests on six compounds, our DFT code and VASP differed by 0.01 eV per atom on average in the coupling's effect on the formation energy.", "The hull is built from a list of measured and predicted phases of these elements, in the same method. Most of those were relaxed by a learned potential and then loosely by DFT, which in a few left the potential's cell as it was.", "In our tests the cohesive energies of 22 transition metals missed by 0.4 eV per atom on average, and a compound carries its elements' errors in proportion.", "The states at the Fermi level are averaged over about 0.1 eV.", "A label such as Mg1 counts that element's sites, in the structure's order.", "The formation energy is relative to hcp Mg, fcc Pt, α-Ga and O₂ molecules.", "Our list of phases has no other structure of this formula, so none was compared.", "Without a U, r²SCAN can turn an insulating oxide or halide with moments into a metal.", "r²SCAN can give a metal moments that are too large, or that the real one lacks, and can choose the wrong order."], "caution": "Some of these results are doubtful; see the notes after them.", "structure": {"cell": {"a": 5.104, "c": 13.566}, "sites": [["Mg", "3a", 0, 0, 0], ["Mg", "3a", 0, 0, 0.494], ["Pt", "3a", 0, 0, 0.6986], ["Ga", "3a", 0, 0, 0.2082], ["O", "9b", 0.0362, 0.6835, 0.2729], ["O", "9b", 0.0417, 0.3509, 0.7741]], "relaxed_in": "r²SCAN", "before_relaxation": {"source": "a calculated one from the Alexandria database", "space_group": "R3", "cell": {"a": 5.175, "c": 13.738}, "sites": [["Mg", "3a", 0, 0, 0], ["Mg", "3a", 0, 0, 0.4934], ["Pt", "3a", 0, 0, 0.698], ["Ga", "3a", 0, 0, 0.2087], ["O", "9b", 0.0349, 0.6815, 0.2722], ["O", "9b", 0.0414, 0.3516, 0.7735]]}}, "values": {"formation_energy_eV_per_atom": -1.844, "energy_above_hull_meV_per_atom": 97, "cohesive_energy_eV_per_atom": 4.74, "band_gap_eV": 0.0, "states_at_fermi_level_per_eV_per_atom": 0.36, "unenhanced_sommerfeld_coefficient_mJ_per_K2_per_mol_of_atoms": 0.86, "density_g_per_cm3": 6.66, "volume_Å3_per_atom": 10.2, "magnetic_order": "ferromagnetic", "kind_of_order_is_decided_in_this_method": true, "net_moment_μB_per_formula_unit": 0.9, "formation_energy_with_spin_orbit_eV_per_atom": -1.86, "band_gap_with_spin_orbit_eV": 0.0, "dimensions_of_bonding": 3, "is_polar": true, "nearest_neighbours_Å": {"Ga–O": 1.93, "Pt–O": 1.98, "Mg–O": 2.01}, "neighbours": {"Mg1": "6 O (3 at 2.01 and 3 at 2.13 Å) [MgO₆ octahedron, angles 78 to 105°]", "Mg2": "6 O (3 at 2.01 and 3 at 2.18 Å) [MgO₆ octahedron, angles 77 to 108°]", "Pt": "6 O (3 at 1.98 and 3 at 2.00 Å) [PtO₆ octahedron, angles 85 to 96°]", "Ga": "6 O (3 at 1.93 and 3 at 2.07 Å) [GaO₆ octahedron, angles 81 to 101°]", "O1": "1 Ga at 1.93 Å, 1 Pt at 2.00 Å and 2 Mg at 2.01 and 2.18 Å", "O2": "1 Pt at 1.98 Å, 2 Mg at 2.01 and 2.13 Å and 1 Ga at 2.07 Å"}, "shortest_distances_of_other_pairs_Å": {"Mg–Pt": 2.77, "Mg–Ga": 2.82, "Pt–Ga": 3.64, "Mg–Mg": 3.67}, "lowest_mixture_of_other_formulas": [{"formula": "Mg2PtO4", "space_group": "C2", "share_of_atoms": 0.525, "formation_energy_eV_per_atom": -2.009, "structure_is_by_analogy": true}, {"formula": "MgGa2O4", "space_group": "P4_122", "share_of_atoms": 0.35, "formation_energy_eV_per_atom": -2.393, "structure_is_from": "OQMD"}, {"formula": "PtO2", "space_group": "Pnnm", "share_of_atoms": 0.075, "formation_energy_eV_per_atom": -0.625, "structure_is_from": "the Materials Project"}, {"formula": "O2", "space_group": "C2/m", "share_of_atoms": 0.05, "formation_energy_eV_per_atom": -0.028, "structure_is_from": "the Materials Project"}], "energy_above_that_mixture_meV_per_atom": 97}, "notes_on_the_results": {"notes": ["Through its 6 O, Mg1 shares a face with 1 Ga, edges with 3 Pt, and corners with 6 Mg (Mg–O–Mg 125 to 128°) and 3 Ga. Through its 6 O, Mg2 shares a face with 1 Pt, edges with 3 Ga, and corners with 6 Mg (Mg–O–Mg 125 to 128°) and 3 Pt. Through its 6 O, Pt shares a face with 1 Mg, edges with 3 Mg, and corners with 3 Mg and 6 Ga. Through its 6 O, Ga shares a face with 1 Mg, edges with 3 Mg, and corners with 3 Mg and 6 Pt.", "Its states at the Fermi level have no value with spin–orbit coupling, since the ground state and the further runs with it and without it don't all have the same net moment, which may or may not be the coupling's doing.", "The moments vanish in a run with spin–orbit coupling, so the magnetic order that is given may exist only without it."]}, "run_times": {"relaxation_and_ground_state": ["The learned potential PET-MAD, first guess at the structure, which DFT may not use (10 atoms): 15 s on 4 vCPUs (AMD EPYC).", "Our DFT code, r²SCAN single point, 7 runs (10 atoms): from 12 s (6×6×6 k-mesh, light settings) to 35 s (5×5×5 k-mesh, spin-polarised, light settings) on 4 vCPUs (Intel Xeon), summing to 2.7 min.", "Our DFT code, r²SCAN single point, 6 runs (spin-polarised): from 7 s (20 atoms, 108 k-points, light settings) to 60 s (40 atoms, 64 k-points, light settings) on 16 vCPUs (Intel Xeon), summing to 2.9 min.", "Our DFT code, r²SCAN relaxation (10 atoms, 432 k-points, spin-polarised, 6 steps): 24 s on 16 vCPUs (Intel Xeon).", "Our DFT code, r²SCAN single point with band energies, 3 runs (10 atoms, 10×10×10 k-mesh, spin-polarised): from 41 s (bands at 39 k-points) to 50 s (bands at 391 k-points) on 16 vCPUs (Intel Xeon), summing to 2.2 min.", "Our DFT code, r²SCAN single point with density of states (10 atoms, 6×6×6 k-mesh, 12×12×12 k-mesh for the density of states, spin-polarised): 36 s on 16 vCPUs (Intel Xeon).", "Our DFT code, r²SCAN+SOC single point with density of states, 2 runs (10 atoms, 6×6×6 k-mesh, 12×12×12 k-mesh for the density of states): 96 s to 2.0 min each on 16 vCPUs (Intel Xeon).", "Our DFT code, r²SCAN+SOC single point with density of states (10 atoms, 6×6×6 k-mesh, 12×12×12 k-mesh for the density of states): 8.5 min on 16 vCPUs (Intel Xeon).", "Together these used 5.1 vCPU-hours."]}}